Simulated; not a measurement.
{"material": "amorphous La₀.₆Si₀.₄O₁.₇ on 4H-SiC", "family": "amorphous insulators on GaN and silicon carbide", "design": {"channel": "4H-SiC", "host": "La", "guest": "Si", "share": 0.4, "nitrogen": 0}, "what": "one periodic stack of amorphous La₀.₆Si₀.₄O₁.₇ and 4H-SiC(0001), with two interfaces", "formula": "La20C120H24O68Si133", "method": "Quenched from the melt with the learned potential PET-MAD, and partly relaxed in r²SCAN with the channel's inner planes held. The barriers use this stack's line-up, HSE06 edges for the channel, and dielectric-dependent PBE0 edges for the vibrating glass. The channel is two mirrored halves, whose backs are capped with hydrogen and face each other across a gap.", "check_against_measurements": {"summary": "Barriers for holes were compared with 18 photoemission values from three groups, mostly of simple oxides on GaN. A change of insulator within one group's values was 0.63 eV off, against 1.03 eV for predicting no change, but among the metal oxides alone it was hardly better than predicting no change. Barriers for electrons failed the same check (1.6 eV off, no better than no change), and oxynitrides, the interface's own dipole and the other properties are unchecked.", "properties": {"barrier for holes": {"bar": "missed, with an error in a change of 0.63 eV, where 0.5 was allowed and predicting no change gives 1.03", "least_change_taken_as_resolved": "0.65 eV"}}, "failed": {"barrier for electrons": "an error in a change of 1.63 eV, against a bar of 0.50 and 1.60 for predicting no change"}}, "known_limit": "Against 12 measured cases on GaN and SiC, ten of this method's conduction edges were within about 0.8 eV, as often high as low. MgO's was about 3 eV too low, and that of an oxide of Al and Ti 1.5 eV too high. So a change in the barrier for electrons between insulators was no better than predicting none.", "caveats": ["By our own rule, a cell is partly crystallised if its cations' strongest Bragg peak is over half a perfect crystal's. Glassy ones have 0.15 to 0.4 of it, and some lie between.", "The hybrid's gaps of these glasses can miss those of real films by about 2 eV either way. Silica's is 9.9 eV against a measured 8.9 (Afanas'ev and Stesmans, 2000), and MgO's barriers on GaN are 2.3 eV for holes and 0.1 for electrons, against a measured 1.2 and 2.8 (Supardan and colleagues, 2019)."], "quench_ps": 13.8, "partly_crystallised": false, "strongest_bragg_peak_of_the_cations": 0.332, "barriers_ev": {"electrons": 1.631, "holes": 1.744}, "r2scan_gap_at_one_k_point_ev": 1.83, "largest_force_left_ev_angstrom": 0.499, "structure_from_learned_potential": {"lattice_angstrom": [[9.228, 5.328, 0.0], [-9.228, 5.328, 0.0], [0.0, 0.0, 44.591]], "sites_fractional": [["Si", 0.9988, 0.5051, 0.6173], ["Si", 0.1635, 0.8377, 0.6144], ["Si", 0.0063, 0.0091, 0.613], ["Si", 0.1737, 0.339, 0.6141], ["Si", 0.3325, 0.6711, 0.6172], ["Si", 0.333, 0.168, 0.6078], ["Si", 0.5052, 0.5086, 0.615], ["Si", 0.671, 0.8437, 0.6175], ["Si", 0.4984, 0.0036, 0.6169], ["Si", 0.664, 0.3326, 0.6164], ["Si", 0.8369, 0.6781, 0.615], ["Si", 0.8414, 0.1758, 0.6156], ["C", 0.1661, 0.6699, 0.6017], ["C", 0.3342, 0.0007, 0.5997], ["C", 0.1695, 0.1736, 0.5979], ["C", 0.338, 0.5075, 0.6011], ["C", 0.5007, 0.8376, 0.6025], ["C", 0.5026, 0.3391, 0.6003], ["C", 0.6689, 0.6751, 0.6013], ["C", 0.836, 0.0062, 0.601], ["C", 0.668, 0.169, 0.6019], ["C", 0.8311, 0.5034, 0.6023], ["C", 0.001, 0.8394, 0.5993], ["C", 0.0059, 0.3414, 0.6011], ["Si", 0.1663, 0.6666, 0.559], ["Si", 0.3336, 0.9995, 0.5576], ["Si", 0.1668, 0.1677, 0.5566], ["Si", 0.3342, 0.502, 0.5585], ["Si", 0.5002, 0.834, 0.5594], ["Si", 0.5008, 0.3346, 0.5577], ["Si", 0.6669, 0.6686, 0.5587], ["Si", 0.8329, 0.0006, 0.5586], ["Si", 0.667, 0.1669, 0.559], ["Si", 0.833, 0.5003, 0.5591], ["Si", 0.9997, 0.8337, 0.5577], ["Si", 0.001, 0.3351, 0.5587], ["C", 0.1667, 0.5, 0.5441], ["C", 0.3333, 0.8333, 0.5441], ["C", 0.1667, 1.0, 0.5441], ["C", 0.3333, 0.3333, 0.5441], ["C", 0.5, 0.6667, 0.5441], ["C", 0.5, 0.1667, 0.5441], ["C", 0.6667, 0.5, 0.5441], ["C", 0.8333, 0.8333, 0.5441], ["C", 0.6667, 1.0, 0.5441], ["C", 0.8333, 0.3333, 0.5441], ["C", 0.0, 0.6667, 0.5441], ["C", 0.0, 0.1667, 0.5441], ["Si", 0.1667, 0.5, 0.5016], ["Si", 0.3333, 0.8333, 0.5016], ["Si", 0.1667, 1.0, 0.5016], ["Si", 0.3333, 0.3333, 0.5016], ["Si", 0.5, 0.6667, 0.5016], ["Si", 0.5, 0.1667, 0.5016], ["Si", 0.6667, 0.5, 0.5016], ["Si", 0.8333, 0.8333, 0.5016], ["Si", 0.6667, 1.0, 0.5016], ["Si", 0.8333, 0.3333, 0.5016], ["Si", 0.0, 0.6667, 0.5016], ["Si", 0.0, 0.1667, 0.5016], ["C", 0.1667, 0.6667, 0.4875], ["C", 0.3333, 0.0, 0.4875], ["C", 0.1667, 0.1667, 0.4875], ["C", 0.3333, 0.5, 0.4875], ["C", 0.5, 0.8333, 0.4875], ["C", 0.5, 0.3333, 0.4875], ["C", 0.6667, 0.6667, 0.4875], ["C", 0.8333, 0.0, 0.4875], ["C", 0.6667, 0.1667, 0.4875], ["C", 0.8333, 0.5, 0.4875], ["C", 0.0, 0.8333, 0.4875], ["C", 0.0, 0.3333, 0.4875], ["Si", 0.1667, 0.6667, 0.4452], ["Si", 0.3333, 0.0, 0.4452], ["Si", 0.1667, 0.1667, 0.4452], ["Si", 0.3333, 0.5, 0.4452], ["Si", 0.5, 0.8333, 0.4452], ["Si", 0.5, 0.3333, 0.4452], ["Si", 0.6667, 0.6667, 0.4452], ["Si", 0.8333, 0.0, 0.4452], ["Si", 0.6667, 0.1667, 0.4452], ["Si", 0.8333, 0.5, 0.4452], ["Si", 0.0, 0.8333, 0.4452], ["Si", 0.0, 0.3333, 0.4452], ["C", 1.0, 0.5, 0.4312], ["C", 0.1667, 0.8333, 0.4312], ["C", 0.0, 0.0, 0.4312], ["C", 0.1667, 0.3333, 0.4312], ["C", 0.3333, 0.6667, 0.4312], ["C", 0.3333, 0.1667, 0.4312], ["C", 0.5, 0.5, 0.4312], ["C", 0.6667, 0.8333, 0.4312], ["C", 0.5, 1.0, 0.4312], ["C", 0.6667, 0.3333, 0.4312], ["C", 0.8333, 0.6667, 0.4312], ["C", 0.8333, 0.1667, 0.4312], ["Si", 1.0, 0.5, 0.3887], ["Si", 0.1667, 0.8333, 0.3887], ["Si", 0.0, 0.0, 0.3887], ["Si", 0.1667, 0.3333, 0.3887], ["Si", 0.3333, 0.6667, 0.3887], ["Si", 0.3333, 0.1667, 0.3887], ["Si", 0.5, 0.5, 0.3887], ["Si", 0.6667, 0.8333, 0.3887], ["Si", 0.5, 1.0, 0.3887], ["Si", 0.6667, 0.3333, 0.3887], ["Si", 0.8333, 0.6667, 0.3887], ["Si", 0.8333, 0.1667, 0.3887], ["C", 0.1667, 0.6667, 0.3746], ["C", 0.3333, 0.0, 0.3746], ["C", 0.1667, 0.1667, 0.3746], ["C", 0.3333, 0.5, 0.3746], ["C", 0.5, 0.8333, 0.3746], ["C", 0.5, 0.3333, 0.3746], ["C", 0.6667, 0.6667, 0.3746], ["C", 0.8333, 0.0, 0.3746], ["C", 0.6667, 0.1667, 0.3746], ["C", 0.8333, 0.5, 0.3746], ["C", 0.0, 0.8333, 0.3746], ["C", 0.0, 0.3333, 0.3746], ["H", 0.1667, 0.6667, 0.3506], ["H", 0.3333, 0.0, 0.3506], ["H", 0.1667, 0.1667, 0.3506], ["H", 0.3333, 0.5, 0.3506], ["H", 0.5, 0.8333, 0.3506], ["H", 0.5, 0.3333, 0.3506], ["H", 0.6667, 0.6667, 0.3506], ["H", 0.8333, 0.0, 0.3506], ["H", 0.6667, 0.1667, 0.3506], ["H", 0.8333, 0.5, 0.3506], ["H", 0.0, 0.8333, 0.3506], ["H", 0.0, 0.3333, 0.3506], ["Si", 0.0024, 0.5013, 1.0], ["Si", 0.1644, 0.8323, 0.0016], ["Si", 0.9957, 0.9969, 0.0016], ["Si", 0.164, 0.3317, 0.9977], ["Si", 0.3318, 0.6657, 0.0022], ["Si", 0.3272, 0.1613, 0.0007], ["Si", 0.4938, 0.4972, 0.0012], ["Si", 0.6605, 0.8267, 0.0019], ["Si", 0.4997, 0.9982, 0.9993], ["Si", 0.6703, 0.3339, 0.999], ["Si", 0.8285, 0.6584, 0.9991], ["Si", 0.8326, 0.1675, 0.9987], ["C", 0.167, 0.6682, 0.0145], ["C", 0.3322, 0.9986, 0.0143], ["C", 0.1634, 0.1654, 0.0142], ["C", 0.3288, 0.4967, 0.0148], ["C", 0.4985, 0.8322, 0.0154], ["C", 0.4978, 0.3303, 0.0121], ["C", 0.6643, 0.6619, 0.0143], ["C", 0.8287, 0.9971, 0.0131], ["C", 0.6661, 0.1666, 0.0134], ["C", 0.8337, 0.4984, 0.0143], ["C", 0.9946, 0.8282, 0.014], ["C", 0.9994, 0.3321, 0.0135], ["Si", 0.1667, 0.667, 0.0569], ["Si", 0.3334, 0.9999, 0.0567], ["Si", 0.1662, 0.167, 0.0565], ["Si", 0.3321, 0.499, 0.0568], ["Si", 0.4999, 0.8335, 0.0571], ["Si", 0.4997, 0.3326, 0.0561], ["Si", 0.6664, 0.6658, 0.0568], ["Si", 0.8325, 0.9999, 0.0564], ["Si", 0.6671, 0.1672, 0.056], ["Si", 0.8334, 0.4995, 0.0565], ["Si", 0.9987, 0.8319, 0.0567], ["Si", 0.9999, 0.333, 0.0559], ["C", 0.1667, 0.5, 0.0705], ["C", 0.3333, 0.8333, 0.0705], ["C", 0.1667, 1.0, 0.0705], ["C", 0.3333, 0.3333, 0.0705], ["C", 0.5, 0.6667, 0.0705], ["C", 0.5, 0.1667, 0.0705], ["C", 0.6667, 0.5, 0.0705], ["C", 0.8333, 0.8333, 0.0705], ["C", 0.6667, 1.0, 0.0705], ["C", 0.8333, 0.3333, 0.0705], ["C", 0.0, 0.6667, 0.0705], ["C", 0.0, 0.1667, 0.0705], ["Si", 0.1667, 0.5, 0.1129], ["Si", 0.3333, 0.8333, 0.1129], ["Si", 0.1667, 1.0, 0.1129], ["Si", 0.3333, 0.3333, 0.1129], ["Si", 0.5, 0.6667, 0.1129], ["Si", 0.5, 0.1667, 0.1129], ["Si", 0.6667, 0.5, 0.1129], ["Si", 0.8333, 0.8333, 0.1129], ["Si", 0.6667, 1.0, 0.1129], ["Si", 0.8333, 0.3333, 0.1129], ["Si", 0.0, 0.6667, 0.1129], ["Si", 0.0, 0.1667, 0.1129], ["C", 0.1667, 0.6667, 0.1271], ["C", 0.3333, 0.0, 0.1271], ["C", 0.1667, 0.1667, 0.1271], ["C", 0.3333, 0.5, 0.1271], ["C", 0.5, 0.8333, 0.1271], ["C", 0.5, 0.3333, 0.1271], ["C", 0.6667, 0.6667, 0.1271], ["C", 0.8333, 0.0, 0.1271], ["C", 0.6667, 0.1667, 0.1271], ["C", 0.8333, 0.5, 0.1271], ["C", 0.0, 0.8333, 0.1271], ["C", 0.0, 0.3333, 0.1271], ["Si", 0.1667, 0.6667, 0.1694], ["Si", 0.3333, 0.0, 0.1694], ["Si", 0.1667, 0.1667, 0.1694], ["Si", 0.3333, 0.5, 0.1694], ["Si", 0.5, 0.8333, 0.1694], ["Si", 0.5, 0.3333, 0.1694], ["Si", 0.6667, 0.6667, 0.1694], ["Si", 0.8333, 0.0, 0.1694], ["Si", 0.6667, 0.1667, 0.1694], ["Si", 0.8333, 0.5, 0.1694], ["Si", 0.0, 0.8333, 0.1694], ["Si", 0.0, 0.3333, 0.1694], ["C", 1.0, 0.5, 0.1834], ["C", 0.1667, 0.8333, 0.1834], ["C", 0.0, 0.0, 0.1834], ["C", 0.1667, 0.3333, 0.1834], ["C", 0.3333, 0.6667, 0.1834], ["C", 0.3333, 0.1667, 0.1834], ["C", 0.5, 0.5, 0.1834], ["C", 0.6667, 0.8333, 0.1834], ["C", 0.5, 1.0, 0.1834], ["C", 0.6667, 0.3333, 0.1834], ["C", 0.8333, 0.6667, 0.1834], ["C", 0.8333, 0.1667, 0.1834], ["Si", 1.0, 0.5, 0.2259], ["Si", 0.1667, 0.8333, 0.2259], ["Si", 0.0, 0.0, 0.2259], ["Si", 0.1667, 0.3333, 0.2259], ["Si", 0.3333, 0.6667, 0.2259], ["Si", 0.3333, 0.1667, 0.2259], ["Si", 0.5, 0.5, 0.2259], ["Si", 0.6667, 0.8333, 0.2259], ["Si", 0.5, 1.0, 0.2259], ["Si", 0.6667, 0.3333, 0.2259], ["Si", 0.8333, 0.6667, 0.2259], ["Si", 0.8333, 0.1667, 0.2259], ["C", 0.1667, 0.6667, 0.24], ["C", 0.3333, 0.0, 0.24], ["C", 0.1667, 0.1667, 0.24], ["C", 0.3333, 0.5, 0.24], ["C", 0.5, 0.8333, 0.24], ["C", 0.5, 0.3333, 0.24], ["C", 0.6667, 0.6667, 0.24], ["C", 0.8333, 0.0, 0.24], ["C", 0.6667, 0.1667, 0.24], ["C", 0.8333, 0.5, 0.24], ["C", 0.0, 0.8333, 0.24], ["C", 0.0, 0.3333, 0.24], ["H", 0.1667, 0.6667, 0.264], ["H", 0.3333, 0.0, 0.264], ["H", 0.1667, 0.1667, 0.264], ["H", 0.3333, 0.5, 0.264], ["H", 0.5, 0.8333, 0.264], ["H", 0.5, 0.3333, 0.264], ["H", 0.6667, 0.6667, 0.264], ["H", 0.8333, 0.0, 0.264], ["H", 0.6667, 0.1667, 0.264], ["H", 0.8333, 0.5, 0.264], ["H", 0.0, 0.8333, 0.264], ["H", 0.0, 0.3333, 0.264], ["O", 0.9824, 0.6264, 0.7669], ["O", 0.6819, 0.1586, 0.7391], ["La", 0.7452, 0.3574, 0.7716], ["O", 0.6146, 0.4631, 0.9171], ["La", 0.6614, 0.9896, 0.928], ["O", 0.1881, 0.2571, 0.804], ["O", 0.8127, 0.6362, 0.962], ["O", 0.6752, 0.171, 0.8929], ["O", 0.9424, 0.1506, 0.7113], ["O", 0.639, 0.3185, 0.6531], ["O", 0.4195, 0.7029, 0.8583], ["O", 0.6333, 0.7275, 0.8153], ["O", 0.5484, 0.1481, 0.7931], ["O", 0.71, 0.5452, 0.798], ["La", 0.9441, 0.914, 0.6886], ["O", 0.05, 0.9719, 0.7498], ["O", 0.7621, 0.9422, 0.7674], ["O", 0.8869, 0.4447, 0.7226], ["La", 0.1053, 0.7355, 0.8155], ["O", 0.5336, 0.381, 0.7172], ["La", 0.3588, 0.2592, 0.672], ["O", 0.4361, 0.34, 0.8303], ["O", 0.1587, 0.5383, 0.8117], ["Si", 0.4013, 0.3838, 0.736], ["O", 0.0359, 0.0362, 0.6482], ["O", 0.1586, 0.8501, 0.9641], ["La", 0.071, 0.3828, 0.6874], ["O", 0.7439, 0.6397, 0.8582], ["O", 0.5066, 0.0669, 0.8482], ["O", 0.9066, 0.0537, 0.8451], ["Si", 0.7479, 0.493, 0.939], ["La", 0.6879, 0.0937, 0.6883], ["O", 0.3625, 0.4518, 0.8794], ["O", 0.1672, 0.3315, 0.9612], ["Si", 0.2192, 0.0459, 0.7381], ["O", 0.5052, 0.8713, 0.7098], ["La", 0.9971, 0.3606, 0.9275], ["O", 0.444, 0.1977, 0.8892], ["O", 0.006, 0.9906, 0.9646], ["O", 0.4821, 0.677, 0.9162], ["La", 0.3813, 0.5202, 0.8121], ["Si", 0.274, 0.2072, 0.8264], ["O", 0.5118, 0.5031, 0.6519], ["Si", 0.5017, 0.0872, 0.8848], ["La", 0.8063, 0.7558, 0.7599], ["O", 0.0931, 0.7812, 0.8671], ["La", 0.5268, 0.9461, 0.7593], ["O", 0.1591, 0.8496, 0.6501], ["O", 0.4255, 0.932, 0.9008], ["O", 0.9887, 0.5024, 0.6539], ["O", 0.3056, 0.9615, 0.7453], ["Si", 0.4824, 0.6554, 0.9515], ["O", 0.8697, 0.5046, 0.9146], ["La", 0.9762, 0.1507, 0.7633], ["O", 0.914, 0.8016, 0.8164], ["O", 0.7306, 0.8916, 0.8888], ["O", 0.3093, 0.4065, 0.7084], ["Si", 0.4244, 0.0428, 0.8158], ["O", 0.1944, 0.334, 0.6503], ["O", 0.4839, 0.0058, 0.6534], ["O", 0.9019, 0.4764, 0.8331], ["O", 0.2787, 0.0573, 0.8184], ["O", 0.8355, 0.1668, 0.9622], ["O", 0.5026, 0.9909, 0.9637], ["O", 0.9128, 0.2953, 0.7951], ["O", 0.1679, 0.6155, 0.7217], ["La", 0.5066, 0.6697, 0.6887], ["O", 0.8582, 0.1922, 0.6518], ["O", 0.3723, 0.8766, 0.807], ["O", 0.6778, 0.8561, 0.6544], ["O", 0.0284, 0.1855, 0.8986], ["O", 0.0191, 0.5178, 0.9643], ["Si", 0.1474, 0.9899, 0.9513], ["O", 0.0356, 0.3368, 0.8517], ["La", 0.1785, 0.7576, 0.911], ["Si", 0.748, 0.6707, 0.8226], ["O", 0.1447, 0.983, 0.9159], ["O", 0.3285, 0.6688, 0.6541], ["O", 0.2969, 0.1365, 0.9633], ["O", 0.1776, 0.1674, 0.8581], ["O", 0.9965, 0.7229, 0.7115], ["La", 0.9434, 0.8825, 0.8751], ["O", 0.6874, 0.3526, 0.9624], ["O", 0.7245, 0.7127, 0.7112], ["O", 0.3463, 0.6658, 0.9652], ["O", 0.6333, 0.797, 0.9645], ["Si", 0.367, 0.6001, 0.8872], ["O", 0.4829, 0.5118, 0.9639], ["O", 0.2127, 0.0481, 0.7012], ["O", 0.448, 0.5078, 0.761], ["La", 0.2711, 0.8351, 0.69], ["Si", 0.0342, 0.1916, 0.8622], ["La", 0.6879, 0.4105, 0.8708], ["O", 0.8441, 0.7003, 0.6512], ["La", 0.7665, 0.5186, 0.6853], ["O", 0.2955, 0.2173, 0.749], ["Si", 0.0006, 0.4077, 0.8223], ["La", 0.3206, 0.2862, 0.9142], ["O", 0.2111, 0.5633, 0.9017], ["Si", 0.019, 0.6085, 0.7322], ["La", 0.6425, 0.9156, 0.8461]]}, "structure_after_r2scan": {"lattice_angstrom": [[9.228, 5.328, 0.0], [-9.228, 5.328, 0.0], [0.0, 0.0, 44.591]], "sites_fractional": [["Si", 0.9995, 0.5025, 0.6172], ["Si", 0.1621, 0.8361, 0.6146], ["Si", 0.0043, 0.0055, 0.6135], ["Si", 0.1745, 0.3385, 0.6139], ["Si", 0.3332, 0.6693, 0.6169], ["Si", 0.3327, 0.166, 0.6022], ["Si", 0.5036, 0.5064, 0.6145], ["Si", 0.6695, 0.8397, 0.6174], ["Si", 0.5006, 0.0019, 0.617], ["Si", 0.663, 0.3291, 0.6153], ["Si", 0.8362, 0.675, 0.6146], ["Si", 0.8402, 0.1738, 0.6155], ["C", 0.1663, 0.6693, 0.6019], ["C", 0.3346, 0.9997, 0.6], ["C", 0.1684, 0.1708, 0.5981], ["C", 0.3375, 0.5061, 0.6006], ["C", 0.5006, 0.836, 0.6023], ["C", 0.5003, 0.336, 0.5999], ["C", 0.6683, 0.6723, 0.601], ["C", 0.8352, 0.004, 0.6013], ["C", 0.668, 0.1669, 0.6014], ["C", 0.8311, 0.5009, 0.6021], ["C", 0.0005, 0.8376, 0.5992], ["C", 0.0057, 0.3389, 0.6011], ["Si", 0.166, 0.6662, 0.5592], ["Si", 0.3337, 0.9982, 0.557], ["Si", 0.1656, 0.1672, 0.5562], ["Si", 0.3341, 0.5023, 0.5585], ["Si", 0.5006, 0.8338, 0.5594], ["Si", 0.5011, 0.335, 0.5568], ["Si", 0.6666, 0.6686, 0.5587], ["Si", 0.8326, 0.9997, 0.5589], ["Si", 0.6675, 0.1662, 0.5589], ["Si", 0.8334, 0.4998, 0.5591], ["Si", 0.9992, 0.8331, 0.5579], ["Si", 0.0012, 0.3351, 0.5588], ["C", 0.1667, 0.5, 0.5441], ["C", 0.3333, 0.8333, 0.5441], ["C", 0.1667, 1.0, 0.5441], ["C", 0.3333, 0.3333, 0.5441], ["C", 0.5, 0.6667, 0.5441], ["C", 0.5, 0.1667, 0.5441], ["C", 0.6667, 0.5, 0.5441], ["C", 0.8333, 0.8333, 0.5441], ["C", 0.6667, 1.0, 0.5441], ["C", 0.8333, 0.3333, 0.5441], ["C", 0.0, 0.6667, 0.5441], ["C", 0.0, 0.1667, 0.5441], ["Si", 0.1667, 0.5, 0.5016], ["Si", 0.3333, 0.8333, 0.5016], ["Si", 0.1667, 1.0, 0.5016], ["Si", 0.3333, 0.3333, 0.5016], ["Si", 0.5, 0.6667, 0.5016], ["Si", 0.5, 0.1667, 0.5016], ["Si", 0.6667, 0.5, 0.5016], ["Si", 0.8333, 0.8333, 0.5016], ["Si", 0.6667, 1.0, 0.5016], ["Si", 0.8333, 0.3333, 0.5016], ["Si", 0.0, 0.6667, 0.5016], ["Si", 0.0, 0.1667, 0.5016], ["C", 0.1667, 0.6667, 0.4875], ["C", 0.3333, 0.0, 0.4875], ["C", 0.1667, 0.1667, 0.4875], ["C", 0.3333, 0.5, 0.4875], ["C", 0.5, 0.8333, 0.4875], ["C", 0.5, 0.3333, 0.4875], ["C", 0.6667, 0.6667, 0.4875], ["C", 0.8333, 0.0, 0.4875], ["C", 0.6667, 0.1667, 0.4875], ["C", 0.8333, 0.5, 0.4875], ["C", 0.0, 0.8333, 0.4875], ["C", 0.0, 0.3333, 0.4875], ["Si", 0.1667, 0.6667, 0.4452], ["Si", 0.3333, 0.0, 0.4452], ["Si", 0.1667, 0.1667, 0.4452], ["Si", 0.3333, 0.5, 0.4452], ["Si", 0.5, 0.8333, 0.4452], ["Si", 0.5, 0.3333, 0.4452], ["Si", 0.6667, 0.6667, 0.4452], ["Si", 0.8333, 0.0, 0.4452], ["Si", 0.6667, 0.1667, 0.4452], ["Si", 0.8333, 0.5, 0.4452], ["Si", 0.0, 0.8333, 0.4452], ["Si", 0.0, 0.3333, 0.4452], ["C", 1.0, 0.5, 0.4312], ["C", 0.1667, 0.8333, 0.4312], ["C", 0.0, 0.0, 0.4312], ["C", 0.1667, 0.3333, 0.4312], ["C", 0.3333, 0.6667, 0.4312], ["C", 0.3333, 0.1667, 0.4312], ["C", 0.5, 0.5, 0.4312], ["C", 0.6667, 0.8333, 0.4312], ["C", 0.5, 1.0, 0.4312], ["C", 0.6667, 0.3333, 0.4312], ["C", 0.8333, 0.6667, 0.4312], ["C", 0.8333, 0.1667, 0.4312], ["Si", 1.0, 0.5, 0.3887], ["Si", 0.1667, 0.8333, 0.3887], ["Si", 0.0, 0.0, 0.3887], ["Si", 0.1667, 0.3333, 0.3887], ["Si", 0.3333, 0.6667, 0.3887], ["Si", 0.3333, 0.1667, 0.3887], ["Si", 0.5, 0.5, 0.3887], ["Si", 0.6667, 0.8333, 0.3887], ["Si", 0.5, 1.0, 0.3887], ["Si", 0.6667, 0.3333, 0.3887], ["Si", 0.8333, 0.6667, 0.3887], ["Si", 0.8333, 0.1667, 0.3887], ["C", 0.1667, 0.6667, 0.3746], ["C", 0.3333, 0.0, 0.3746], ["C", 0.1667, 0.1667, 0.3746], ["C", 0.3333, 0.5, 0.3746], ["C", 0.5, 0.8333, 0.3746], ["C", 0.5, 0.3333, 0.3746], ["C", 0.6667, 0.6667, 0.3746], ["C", 0.8333, 0.0, 0.3746], ["C", 0.6667, 0.1667, 0.3746], ["C", 0.8333, 0.5, 0.3746], ["C", 0.0, 0.8333, 0.3746], ["C", 0.0, 0.3333, 0.3746], ["H", 0.1667, 0.6667, 0.3506], ["H", 0.3333, 0.0, 0.3506], ["H", 0.1667, 0.1667, 0.3506], ["H", 0.3333, 0.5, 0.3506], ["H", 0.5, 0.8333, 0.3506], ["H", 0.5, 0.3333, 0.3506], ["H", 0.6667, 0.6667, 0.3506], ["H", 0.8333, 0.0, 0.3506], ["H", 0.6667, 0.1667, 0.3506], ["H", 0.8333, 0.5, 0.3506], ["H", 0.0, 0.8333, 0.3506], ["H", 0.0, 0.3333, 0.3506], ["Si", 0.003, 0.4976, 0.0005], ["Si", 0.1659, 0.8314, 0.0007], ["Si", 0.9958, 0.9961, 0.0021], ["Si", 0.1688, 0.3313, 0.9992], ["Si", 0.3336, 0.665, 0.0015], ["Si", 0.3257, 0.1577, 0.0003], ["Si", 0.4979, 0.4988, 0.0015], ["Si", 0.6626, 0.8278, 0.0008], ["Si", 0.5035, 0.998, 0.9968], ["Si", 0.6722, 0.334, 0.9989], ["Si", 0.8328, 0.6592, 0.9993], ["Si", 0.8377, 0.1694, 0.9984], ["C", 0.1684, 0.6674, 0.014], ["C", 0.3352, 0.9973, 0.0133], ["C", 0.1645, 0.1632, 0.0147], ["C", 0.3327, 0.498, 0.0151], ["C", 0.5, 0.8323, 0.0144], ["C", 0.4979, 0.3289, 0.0115], ["C", 0.668, 0.6638, 0.014], ["C", 0.8293, 0.9969, 0.0132], ["C", 0.6681, 0.1663, 0.0125], ["C", 0.8346, 0.4976, 0.0146], ["C", 0.9972, 0.8284, 0.0142], ["C", 0.0027, 0.3312, 0.0143], ["Si", 0.1672, 0.6671, 0.0565], ["Si", 0.3341, 0.9995, 0.056], ["Si", 0.1663, 0.1664, 0.0567], ["Si", 0.3327, 0.4995, 0.0569], ["Si", 0.5001, 0.8337, 0.0564], ["Si", 0.4993, 0.332, 0.0559], ["Si", 0.6672, 0.6664, 0.0565], ["Si", 0.8321, 0.9996, 0.0562], ["Si", 0.6672, 0.1668, 0.0554], ["Si", 0.8336, 0.4993, 0.0564], ["Si", 0.9991, 0.8317, 0.0566], ["Si", 0.0003, 0.3327, 0.0562], ["C", 0.1667, 0.5, 0.0705], ["C", 0.3333, 0.8333, 0.0705], ["C", 0.1667, 1.0, 0.0705], ["C", 0.3333, 0.3333, 0.0705], ["C", 0.5, 0.6667, 0.0705], ["C", 0.5, 0.1667, 0.0705], ["C", 0.6667, 0.5, 0.0705], ["C", 0.8333, 0.8333, 0.0705], ["C", 0.6667, 1.0, 0.0705], ["C", 0.8333, 0.3333, 0.0705], ["C", 0.0, 0.6667, 0.0705], ["C", 0.0, 0.1667, 0.0705], ["Si", 0.1667, 0.5, 0.1129], ["Si", 0.3333, 0.8333, 0.1129], ["Si", 0.1667, 1.0, 0.1129], ["Si", 0.3333, 0.3333, 0.1129], ["Si", 0.5, 0.6667, 0.1129], ["Si", 0.5, 0.1667, 0.1129], ["Si", 0.6667, 0.5, 0.1129], ["Si", 0.8333, 0.8333, 0.1129], ["Si", 0.6667, 1.0, 0.1129], ["Si", 0.8333, 0.3333, 0.1129], ["Si", 0.0, 0.6667, 0.1129], ["Si", 0.0, 0.1667, 0.1129], ["C", 0.1667, 0.6667, 0.1271], ["C", 0.3333, 0.0, 0.1271], ["C", 0.1667, 0.1667, 0.1271], ["C", 0.3333, 0.5, 0.1271], ["C", 0.5, 0.8333, 0.1271], ["C", 0.5, 0.3333, 0.1271], ["C", 0.6667, 0.6667, 0.1271], ["C", 0.8333, 0.0, 0.1271], ["C", 0.6667, 0.1667, 0.1271], ["C", 0.8333, 0.5, 0.1271], ["C", 0.0, 0.8333, 0.1271], ["C", 0.0, 0.3333, 0.1271], ["Si", 0.1667, 0.6667, 0.1694], ["Si", 0.3333, 0.0, 0.1694], ["Si", 0.1667, 0.1667, 0.1694], ["Si", 0.3333, 0.5, 0.1694], ["Si", 0.5, 0.8333, 0.1694], ["Si", 0.5, 0.3333, 0.1694], ["Si", 0.6667, 0.6667, 0.1694], ["Si", 0.8333, 0.0, 0.1694], ["Si", 0.6667, 0.1667, 0.1694], ["Si", 0.8333, 0.5, 0.1694], ["Si", 0.0, 0.8333, 0.1694], ["Si", 0.0, 0.3333, 0.1694], ["C", 1.0, 0.5, 0.1834], ["C", 0.1667, 0.8333, 0.1834], ["C", 0.0, 0.0, 0.1834], ["C", 0.1667, 0.3333, 0.1834], ["C", 0.3333, 0.6667, 0.1834], ["C", 0.3333, 0.1667, 0.1834], ["C", 0.5, 0.5, 0.1834], ["C", 0.6667, 0.8333, 0.1834], ["C", 0.5, 1.0, 0.1834], ["C", 0.6667, 0.3333, 0.1834], ["C", 0.8333, 0.6667, 0.1834], ["C", 0.8333, 0.1667, 0.1834], ["Si", 1.0, 0.5, 0.2259], ["Si", 0.1667, 0.8333, 0.2259], ["Si", 0.0, 0.0, 0.2259], ["Si", 0.1667, 0.3333, 0.2259], ["Si", 0.3333, 0.6667, 0.2259], ["Si", 0.3333, 0.1667, 0.2259], ["Si", 0.5, 0.5, 0.2259], ["Si", 0.6667, 0.8333, 0.2259], ["Si", 0.5, 1.0, 0.2259], ["Si", 0.6667, 0.3333, 0.2259], ["Si", 0.8333, 0.6667, 0.2259], ["Si", 0.8333, 0.1667, 0.2259], ["C", 0.1667, 0.6667, 0.24], ["C", 0.3333, 0.0, 0.24], ["C", 0.1667, 0.1667, 0.24], ["C", 0.3333, 0.5, 0.24], ["C", 0.5, 0.8333, 0.24], ["C", 0.5, 0.3333, 0.24], ["C", 0.6667, 0.6667, 0.24], ["C", 0.8333, 0.0, 0.24], ["C", 0.6667, 0.1667, 0.24], ["C", 0.8333, 0.5, 0.24], ["C", 0.0, 0.8333, 0.24], ["C", 0.0, 0.3333, 0.24], ["H", 0.1667, 0.6667, 0.264], ["H", 0.3333, 0.0, 0.264], ["H", 0.1667, 0.1667, 0.264], ["H", 0.3333, 0.5, 0.264], ["H", 0.5, 0.8333, 0.264], ["H", 0.5, 0.3333, 0.264], ["H", 0.6667, 0.6667, 0.264], ["H", 0.8333, 0.0, 0.264], ["H", 0.6667, 0.1667, 0.264], ["H", 0.8333, 0.5, 0.264], ["H", 0.0, 0.8333, 0.264], ["H", 0.0, 0.3333, 0.264], ["O", 0.9779, 0.6145, 0.7644], ["O", 0.6852, 0.1372, 0.7393], ["La", 0.7448, 0.3458, 0.7685], ["O", 0.6506, 0.4734, 0.9152], ["La", 0.7042, 0.0119, 0.9251], ["O", 0.1663, 0.2241, 0.7993], ["O", 0.8256, 0.64, 0.9621], ["O", 0.6886, 0.201, 0.8957], ["O", 0.9388, 0.1312, 0.7098], ["O", 0.6291, 0.3117, 0.6513], ["O", 0.409, 0.626, 0.8564], ["O", 0.6275, 0.7004, 0.8129], ["O", 0.5334, 0.1493, 0.789], ["O", 0.7, 0.5134, 0.7989], ["La", 0.9599, 0.8968, 0.6884], ["O", 0.048, 0.9623, 0.747], ["O", 0.7354, 0.909, 0.7648], ["O", 0.8872, 0.4297, 0.7204], ["La", 0.1168, 0.7464, 0.8116], ["O", 0.5372, 0.3558, 0.713], ["La", 0.3618, 0.2435, 0.6699], ["O", 0.3843, 0.3215, 0.8362], ["O", 0.1797, 0.5436, 0.8054], ["Si", 0.4117, 0.3618, 0.7336], ["O", 0.036, 0.0357, 0.6486], ["O", 0.1568, 0.8486, 0.9632], ["La", 0.0659, 0.3629, 0.6871], ["O", 0.7457, 0.623, 0.8573], ["O", 0.5443, 0.1392, 0.8465], ["O", 0.8509, 0.0466, 0.8392], ["Si", 0.7753, 0.4984, 0.9396], ["La", 0.6918, 0.0608, 0.6888], ["O", 0.2791, 0.3924, 0.8939], ["O", 0.185, 0.3337, 0.963], ["Si", 0.2207, 0.0299, 0.739], ["O", 0.4963, 0.8476, 0.7108], ["La", 0.0479, 0.3751, 0.9282], ["O", 0.408, 0.1353, 0.8964], ["O", 0.0002, 0.989, 0.9651], ["O", 0.4743, 0.6438, 0.915], ["La", 0.3789, 0.4919, 0.8076], ["Si", 0.235, 0.1803, 0.8269], ["O", 0.5092, 0.4942, 0.651], ["Si", 0.5265, 0.1031, 0.8828], ["La", 0.7697, 0.7201, 0.7594], ["O", 0.0985, 0.7823, 0.8645], ["La", 0.5162, 0.9356, 0.7606], ["O", 0.1617, 0.8551, 0.6502], ["O", 0.4813, 0.9334, 0.8877], ["O", 0.9915, 0.4975, 0.6537], ["O", 0.2864, 0.9291, 0.7496], ["Si", 0.4887, 0.6575, 0.9505], ["O", 0.8997, 0.511, 0.916], ["La", 0.9519, 0.1197, 0.7631], ["O", 0.9069, 0.7813, 0.8136], ["O", 0.7276, 0.8684, 0.889], ["O", 0.3112, 0.379, 0.7072], ["Si", 0.4374, 0.0638, 0.8174], ["O", 0.1984, 0.3305, 0.6497], ["O", 0.4861, 0.0017, 0.6534], ["O", 0.9349, 0.4954, 0.8283], ["O", 0.2753, 0.0495, 0.8203], ["O", 0.8531, 0.1739, 0.9621], ["O", 0.5123, 0.9911, 0.961], ["O", 0.9255, 0.3041, 0.7896], ["O", 0.1689, 0.5919, 0.7214], ["La", 0.5047, 0.6503, 0.6889], ["O", 0.8529, 0.1905, 0.6517], ["O", 0.4031, 0.8963, 0.8149], ["O", 0.6718, 0.8468, 0.6543], ["O", 0.9496, 0.1649, 0.8938], ["O", 0.0142, 0.5033, 0.965], ["Si", 0.1355, 0.9829, 0.9505], ["O", 0.0403, 0.3332, 0.8455], ["La", 0.2307, 0.8147, 0.9057], ["Si", 0.744, 0.6473, 0.8217], ["O", 0.114, 0.9613, 0.9155], ["O", 0.3312, 0.6639, 0.6537], ["O", 0.2886, 0.1287, 0.9626], ["O", 0.1122, 0.1226, 0.8542], ["O", 0.0104, 0.7074, 0.7079], ["La", 0.9373, 0.8731, 0.8738], ["O", 0.6878, 0.3553, 0.9621], ["O", 0.7287, 0.6949, 0.7089], ["O", 0.35, 0.6621, 0.9644], ["O", 0.6378, 0.8014, 0.9628], ["Si", 0.3427, 0.5628, 0.8887], ["O", 0.4956, 0.5176, 0.9641], ["O", 0.2323, 0.0366, 0.7018], ["O", 0.4779, 0.4997, 0.7559], ["La", 0.2717, 0.8156, 0.6886], ["Si", 0.9831, 0.1708, 0.8583], ["La", 0.7779, 0.4328, 0.8707], ["O", 0.8453, 0.6945, 0.6506], ["La", 0.7722, 0.5047, 0.6829], ["O", 0.3143, 0.2024, 0.7496], ["Si", 0.0219, 0.4158, 0.8162], ["La", 0.4049, 0.3195, 0.9225], ["O", 0.2153, 0.5946, 0.8992], ["Si", 0.0215, 0.5925, 0.7306], ["La", 0.6061, 0.8665, 0.8475]]}, "definitions": "The barrier for holes is the channel's valence edge less the insulator's, and that for electrons is the insulator's conduction edge less the channel's. By our own rule, the glass's valence edge passes over one filled level for every 20 anions, which in oxides usually puts it 0.2 to 0.7 eV under the highest, and with nitrogen can put it further. Its conduction edge passes over up to as many empty levels that are spread over fewer than ten atoms.", "run_times": ["r²SCAN and HSE06 on the channel's crystal (8 atoms): 8 s on 16 vCPUs (Intel Xeon).", "melt, quench and vibrations of the glass with PET-MAD, 6 runs (100 atoms): 1,531 to 2,599 s each on 4 vCPUs (AMD EPYC).", "r²SCAN relaxation of the glass in the DFT code, 6 runs (100 atoms): 172 to 604 s each on 16 vCPUs (AMD EPYC, Intel Xeon).", "levels of the glass in the DFT code, once with HSE06 and twice with dielectric-dependent PBE0, 6 runs (100 atoms): 292 to 605 s each on 16 vCPUs (AMD EPYC, Intel Xeon).", "melt and quench of the insulator on the channel with PET-MAD, 10 runs (269 atoms): 635 to 2,319 s each on 16 vCPUs (AMD EPYC, Intel Xeon).", "r²SCAN relaxation of the stack in the DFT code, 10 runs (365 atoms): 213 to 415 s each on 16 vCPUs (AMD EPYC, Intel Xeon)."]}